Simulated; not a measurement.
{"formula": "Sm2OSeF2", "space_group": "P6_3/m", "property": "shifts of the vibrations at Γ with pressure", "method": {"name": "harmonic modes at Γ, from force constants by perturbation theory in r²SCAN, in cells with 2% less and more volume, with the shape and atoms relaxed", "program": "Our DFT code, with our own scripts for the modes and their slopes", "known_error": "In our tests on 14 insulators without moments, half of 62 measured slopes, all under 10 cm⁻¹ per GPa, were met within 0.4, and nine in ten within 1.1."}, "notes": ["A Grüneisen parameter is −d ln ν/d ln V, and a slope is that times the frequency over the bulk modulus, both at zero pressure and 0 K.", "In our tests, two codes' Grüneisen parameters differed by up to 0.15 for lines above 170 cm⁻¹, and mostly by up to 0.4 for those from 90 to 150, and none under 90 was compared. For a line near 90 cm⁻¹ that pressure softens fast, they were −5.9 and −4.4.", "Polar modes are taken at their transverse frequencies.", "Our tests of these vibrations against measurement had no crystal with a partly filled 4f shell in the core.", "The remaining notes are on the crystal's structure and ground state.", "Sm is calculated as trivalent, with its 4f electrons held in the core, so their moment and levels are left out. Its PAW file is pslibrary's, regenerated with an added f projector that was set by agreement with VASP.", "Sm's empty 4f level may really lie below the conduction band, and narrow the gap.", "The gap in r²SCAN is usually too narrow, unless a real 4f level lies inside it."], "values": {"highest_mode_slope_cm-1_per_GPa": 4.1, "highest_mode_gruneisen_parameter": 0.73, "least_gruneisen_parameter_of_modes_from_50_cm-1": 0.2, "modes": [{"frequency_cm-1": 57, "symmetry": "Bu", "allowed_in": "neither Raman nor infrared", "gruneisen_parameter": 0.2, "slope_cm-1_per_GPa": 0.1, "kinetic_energy_and_motion": "Sm 82%"}, {"frequency_cm-1": 63, "symmetry": "E2u", "allowed_in": "neither Raman nor infrared", "gruneisen_parameter": 2.5, "slope_cm-1_per_GPa": 1.7, "kinetic_energy_and_motion": "Sm 78%, Se 15%"}, {"frequency_cm-1": 72, "symmetry": "E1g", "allowed_in": "Raman", "gruneisen_parameter": 1.4, "slope_cm-1_per_GPa": 1.1, "kinetic_energy_and_motion": "Sm 75%"}, {"frequency_cm-1": 72, "symmetry": "E2g", "allowed_in": "Raman", "gruneisen_parameter": 1.0, "slope_cm-1_per_GPa": 0.8, "kinetic_energy_and_motion": "Sm 66%, Se 24%"}, {"frequency_cm-1": 74, "symmetry": "E1u", "allowed_in": "infrared", "gruneisen_parameter": 1.2, "slope_cm-1_per_GPa": 0.9, "kinetic_energy_and_motion": "Sm 80%"}, {"frequency_cm-1": 75, "symmetry": "Ag", "allowed_in": "Raman", "gruneisen_parameter": 1.2, "slope_cm-1_per_GPa": 1.0, "kinetic_energy_and_motion": "Sm 86%"}, {"frequency_cm-1": 89, "symmetry": "Au", "allowed_in": "infrared", "gruneisen_parameter": 1.0, "slope_cm-1_per_GPa": 0.9, "kinetic_energy_and_motion": "Sm 85%"}, {"frequency_cm-1": 91, "symmetry": "Bu", "allowed_in": "neither Raman nor infrared", "gruneisen_parameter": 1.8, "slope_cm-1_per_GPa": 1.7, "kinetic_energy_and_motion": "Sm 93%"}, {"frequency_cm-1": 99, "symmetry": "Bg", "allowed_in": "neither Raman nor infrared", "gruneisen_parameter": 0.9, "slope_cm-1_per_GPa": 1.0, "kinetic_energy_and_motion": "Sm 57%, Se 42%"}, {"frequency_cm-1": 106, "symmetry": "E2u", "allowed_in": "neither Raman nor infrared", "gruneisen_parameter": 1.5, "slope_cm-1_per_GPa": 1.7, "kinetic_energy_and_motion": "Sm 92%"}, {"frequency_cm-1": 107, "symmetry": "Bg", "allowed_in": "neither Raman nor infrared", "gruneisen_parameter": 1.6, "slope_cm-1_per_GPa": 1.8, "kinetic_energy_and_motion": "Sm 93%"}, {"frequency_cm-1": 107, "symmetry": "Ag", "allowed_in": "Raman", "gruneisen_parameter": 1.8, "slope_cm-1_per_GPa": 2.1, "kinetic_energy_and_motion": "Sm 64%, Se 19%, F 16%"}, {"frequency_cm-1": 108, "symmetry": "E2g", "allowed_in": "Raman", "gruneisen_parameter": 0.9, "slope_cm-1_per_GPa": 1.1, "kinetic_energy_and_motion": "Sm 72%, Se 23%"}, {"frequency_cm-1": 110, "symmetry": "E1g", "allowed_in": "Raman", "gruneisen_parameter": 1.6, "slope_cm-1_per_GPa": 1.8, "kinetic_energy_and_motion": "Sm 67%, Se 31%"}, {"frequency_cm-1": 119, "symmetry": "Ag", "allowed_in": "Raman", "gruneisen_parameter": 1.0, "slope_cm-1_per_GPa": 1.3, "kinetic_energy_and_motion": "Sm 74%, Se 24%"}, {"frequency_cm-1": 119, "symmetry": "E1u", "allowed_in": "infrared", "gruneisen_parameter": 1.6, "slope_cm-1_per_GPa": 2.0, "kinetic_energy_and_motion": "Sm 62%, Se 33%"}, {"frequency_cm-1": 122, "symmetry": "E2u", "allowed_in": "neither Raman nor infrared", "gruneisen_parameter": 2.9, "slope_cm-1_per_GPa": 3.8, "kinetic_energy_and_motion": "Se 79%, Sm 20%"}, {"frequency_cm-1": 126, "symmetry": "Bu", "allowed_in": "neither Raman nor infrared", "gruneisen_parameter": 1.9, "slope_cm-1_per_GPa": 2.5, "kinetic_energy_and_motion": "Sm 59%, Se 37%"}, {"frequency_cm-1": 128, "symmetry": "E1g", "allowed_in": "Raman", "gruneisen_parameter": 2.5, "slope_cm-1_per_GPa": 3.5, "kinetic_energy_and_motion": "Se 56%, Sm 44%"}, {"frequency_cm-1": 130, "symmetry": "E2g", "allowed_in": "Raman", "gruneisen_parameter": 1.6, "slope_cm-1_per_GPa": 2.2, "kinetic_energy_and_motion": "Se 53%, Sm 46%"}, {"frequency_cm-1": 132, "symmetry": "Au", "allowed_in": "infrared", "gruneisen_parameter": 3.1, "slope_cm-1_per_GPa": 4.3, "kinetic_energy_and_motion": "Se 74%, Sm 25%"}, {"frequency_cm-1": 136, "symmetry": "E1u", "allowed_in": "infrared", "gruneisen_parameter": 1.6, "slope_cm-1_per_GPa": 2.4, "kinetic_energy_and_motion": "Se 53%, Sm 40%"}, {"frequency_cm-1": 136, "symmetry": "Bg", "allowed_in": "neither Raman nor infrared", "gruneisen_parameter": 2.7, "slope_cm-1_per_GPa": 4.0, "kinetic_energy_and_motion": "Se 53%, Sm 46%"}, {"frequency_cm-1": 147, "symmetry": "E2g", "allowed_in": "Raman", "gruneisen_parameter": 1.6, "slope_cm-1_per_GPa": 2.5, "kinetic_energy_and_motion": "Se 49%, Sm 46%"}, {"frequency_cm-1": 155, "symmetry": "Bu", "allowed_in": "neither Raman nor infrared", "gruneisen_parameter": 1.8, "slope_cm-1_per_GPa": 3.0, "kinetic_energy_and_motion": "Se 80%"}, {"frequency_cm-1": 155, "symmetry": "Ag", "allowed_in": "Raman", "gruneisen_parameter": 1.5, "slope_cm-1_per_GPa": 2.5, "kinetic_energy_and_motion": "Se 77%, Sm 18%"}, {"frequency_cm-1": 157, "symmetry": "E1u", "allowed_in": "infrared", "gruneisen_parameter": 2.1, "slope_cm-1_per_GPa": 3.6, "kinetic_energy_and_motion": "Se 72%, Sm 22%"}, {"frequency_cm-1": 164, "symmetry": "Ag", "allowed_in": "Raman", "gruneisen_parameter": 1.9, "slope_cm-1_per_GPa": 3.3, "kinetic_energy_and_motion": "Se 69%, Sm 26%"}, {"frequency_cm-1": 166, "symmetry": "E1u", "allowed_in": "infrared", "gruneisen_parameter": 1.4, "slope_cm-1_per_GPa": 2.4, "kinetic_energy_and_motion": "Sm 83%"}, {"frequency_cm-1": 166, "symmetry": "Bu", "allowed_in": "neither Raman nor infrared", "gruneisen_parameter": 1.5, "slope_cm-1_per_GPa": 2.6, "kinetic_energy_and_motion": "Se 64%, Sm 33%"}, {"frequency_cm-1": 179, "symmetry": "E2g", "allowed_in": "Raman", "gruneisen_parameter": 1.95, "slope_cm-1_per_GPa": 3.7, "kinetic_energy_and_motion": "Sm 62%, Se 23%"}, {"frequency_cm-1": 182, "symmetry": "Ag", "allowed_in": "Raman", "gruneisen_parameter": 0.88, "slope_cm-1_per_GPa": 1.7, "kinetic_energy_and_motion": "Sm 97%"}, {"frequency_cm-1": 186, "symmetry": "Bu", "allowed_in": "neither Raman nor infrared", "gruneisen_parameter": 2.17, "slope_cm-1_per_GPa": 4.3, "kinetic_energy_and_motion": "Sm 85%"}, {"frequency_cm-1": 193, "symmetry": "E2g", "allowed_in": "Raman", "gruneisen_parameter": 1.48, "slope_cm-1_per_GPa": 3.1, "kinetic_energy_and_motion": "Sm 71%, F 16%"}, {"frequency_cm-1": 200, "symmetry": "Bu", "allowed_in": "neither Raman nor infrared", "gruneisen_parameter": 0.99, "slope_cm-1_per_GPa": 2.1, "kinetic_energy_and_motion": "F 89%"}, {"frequency_cm-1": 217, "symmetry": "E2g", "allowed_in": "Raman", "gruneisen_parameter": 0.91, "slope_cm-1_per_GPa": 2.1, "kinetic_energy_and_motion": "F 82%"}, {"frequency_cm-1": 234, "symmetry": "Au", "allowed_in": "infrared", "gruneisen_parameter": 2.14, "slope_cm-1_per_GPa": 5.4, "kinetic_energy_and_motion": "F 84%, Sm 16%; stretches Sm–F"}, {"frequency_cm-1": 236, "symmetry": "E1g", "allowed_in": "Raman", "gruneisen_parameter": 2.14, "slope_cm-1_per_GPa": 5.4, "kinetic_energy_and_motion": "F 88%; stretches Sm–F"}, {"frequency_cm-1": 239, "symmetry": "E2u", "allowed_in": "neither Raman nor infrared", "gruneisen_parameter": 2.12, "slope_cm-1_per_GPa": 5.4, "kinetic_energy_and_motion": "F 93%; stretches Sm–F"}, {"frequency_cm-1": 242, "symmetry": "Bg", "allowed_in": "neither Raman nor infrared", "gruneisen_parameter": 2.1, "slope_cm-1_per_GPa": 5.4, "kinetic_energy_and_motion": "F 98%; stretches Sm–F"}, {"frequency_cm-1": 243, "symmetry": "Bu", "allowed_in": "neither Raman nor infrared", "gruneisen_parameter": 2.4, "slope_cm-1_per_GPa": 6.3, "kinetic_energy_and_motion": "F 81%; stretches Sm–F"}, {"frequency_cm-1": 244, "symmetry": "Ag", "allowed_in": "Raman", "gruneisen_parameter": 3.19, "slope_cm-1_per_GPa": 8.3, "kinetic_energy_and_motion": "F 88%; stretches Sm–F"}, {"frequency_cm-1": 247, "symmetry": "E1u", "allowed_in": "infrared", "gruneisen_parameter": 2.43, "slope_cm-1_per_GPa": 6.4, "kinetic_energy_and_motion": "F 79%; stretches Sm–F"}, {"frequency_cm-1": 257, "symmetry": "E1u", "allowed_in": "infrared", "gruneisen_parameter": 1.35, "slope_cm-1_per_GPa": 3.7, "kinetic_energy_and_motion": "F 83%; stretches Sm–F"}, {"frequency_cm-1": 267, "symmetry": "E2g", "allowed_in": "Raman", "gruneisen_parameter": 1.67, "slope_cm-1_per_GPa": 4.8, "kinetic_energy_and_motion": "F 80%; stretches Sm–F"}, {"frequency_cm-1": 296, "symmetry": "Ag", "allowed_in": "Raman", "gruneisen_parameter": 1.02, "slope_cm-1_per_GPa": 3.2, "kinetic_energy_and_motion": "F 88%"}, {"frequency_cm-1": 298, "symmetry": "Bu", "allowed_in": "neither Raman nor infrared", "gruneisen_parameter": 1.68, "slope_cm-1_per_GPa": 5.4, "kinetic_energy_and_motion": "F 79%; stretches Sm–F"}, {"frequency_cm-1": 308, "symmetry": "E1u", "allowed_in": "infrared", "gruneisen_parameter": 1.86, "slope_cm-1_per_GPa": 6.1, "kinetic_energy_and_motion": "F 92%; stretches Sm–F"}, {"frequency_cm-1": 319, "symmetry": "Ag", "allowed_in": "Raman", "gruneisen_parameter": 1.85, "slope_cm-1_per_GPa": 6.3, "kinetic_energy_and_motion": "F 98%; stretches Sm–F"}, {"frequency_cm-1": 326, "symmetry": "Au", "allowed_in": "infrared", "gruneisen_parameter": 0.96, "slope_cm-1_per_GPa": 3.4, "kinetic_energy_and_motion": "F 77%, O 20%; stretches Sm–F"}, {"frequency_cm-1": 327, "symmetry": "E2g", "allowed_in": "Raman", "gruneisen_parameter": 1.81, "slope_cm-1_per_GPa": 6.3, "kinetic_energy_and_motion": "F 86%; stretches Sm–F"}, {"frequency_cm-1": 331, "symmetry": "E2u", "allowed_in": "neither Raman nor infrared", "gruneisen_parameter": 1.06, "slope_cm-1_per_GPa": 3.8, "kinetic_energy_and_motion": "F 81%, O 16%; stretches Sm–F"}, {"frequency_cm-1": 335, "symmetry": "E1g", "allowed_in": "Raman", "gruneisen_parameter": 0.97, "slope_cm-1_per_GPa": 3.5, "kinetic_energy_and_motion": "F 91%; stretches Sm–F"}, {"frequency_cm-1": 338, "symmetry": "Bg", "allowed_in": "neither Raman nor infrared", "gruneisen_parameter": 1.07, "slope_cm-1_per_GPa": 3.9, "kinetic_energy_and_motion": "F 93%; stretches Sm–F"}, {"frequency_cm-1": 340, "symmetry": "Ag", "allowed_in": "Raman", "gruneisen_parameter": 1.19, "slope_cm-1_per_GPa": 4.3, "kinetic_energy_and_motion": "F 81%; stretches Sm–F"}, {"frequency_cm-1": 354, "symmetry": "E1u", "allowed_in": "infrared", "gruneisen_parameter": 1.37, "slope_cm-1_per_GPa": 5.2, "kinetic_energy_and_motion": "F 91%; stretches Sm–F"}, {"frequency_cm-1": 371, "symmetry": "E2g", "allowed_in": "Raman", "gruneisen_parameter": 1.38, "slope_cm-1_per_GPa": 5.5, "kinetic_energy_and_motion": "F 76%, O 23%; stretches Sm–F"}, {"frequency_cm-1": 380, "symmetry": "Bu", "allowed_in": "neither Raman nor infrared", "gruneisen_parameter": 1.44, "slope_cm-1_per_GPa": 5.9, "kinetic_energy_and_motion": "F 90%; stretches Sm–F"}, {"frequency_cm-1": 395, "symmetry": "E2u", "allowed_in": "neither Raman nor infrared", "gruneisen_parameter": 0.85, "slope_cm-1_per_GPa": 3.6, "kinetic_energy_and_motion": "O 78%, F 19%; stretches Sm–O"}, {"frequency_cm-1": 397, "symmetry": "Au", "allowed_in": "infrared", "gruneisen_parameter": 0.85, "slope_cm-1_per_GPa": 3.6, "kinetic_energy_and_motion": "O 75%, F 23%; stretches Sm–O"}, {"frequency_cm-1": 402, "symmetry": "Ag", "allowed_in": "Raman", "gruneisen_parameter": 0.96, "slope_cm-1_per_GPa": 4.2, "kinetic_energy_and_motion": "O 87%; stretches Sm–O"}, {"frequency_cm-1": 410, "symmetry": "E2g", "allowed_in": "Raman", "gruneisen_parameter": 0.96, "slope_cm-1_per_GPa": 4.2, "kinetic_energy_and_motion": "O 75%, F 22%; stretches Sm–O"}, {"frequency_cm-1": 430, "symmetry": "E1g", "allowed_in": "Raman", "gruneisen_parameter": 0.72, "slope_cm-1_per_GPa": 3.3, "kinetic_energy_and_motion": "O 91%; stretches Sm–O"}, {"frequency_cm-1": 431, "symmetry": "Bg", "allowed_in": "neither Raman nor infrared", "gruneisen_parameter": 0.73, "slope_cm-1_per_GPa": 3.4, "kinetic_energy_and_motion": "O 92%; stretches Sm–O"}, {"frequency_cm-1": 436, "symmetry": "E1u", "allowed_in": "infrared", "gruneisen_parameter": 0.95, "slope_cm-1_per_GPa": 4.4, "kinetic_energy_and_motion": "O 85%; stretches Sm–O"}, {"frequency_cm-1": 437, "symmetry": "Bu", "allowed_in": "neither Raman nor infrared", "gruneisen_parameter": 1.17, "slope_cm-1_per_GPa": 5.5, "kinetic_energy_and_motion": "O 76%, F 21%; stretches Sm–O"}, {"frequency_cm-1": 477, "symmetry": "E1u", "allowed_in": "infrared", "gruneisen_parameter": 0.88, "slope_cm-1_per_GPa": 4.5, "kinetic_energy_and_motion": "O 85%; stretches Sm–O"}, {"frequency_cm-1": 485, "symmetry": "E2g", "allowed_in": "Raman", "gruneisen_parameter": 1.01, "slope_cm-1_per_GPa": 5.2, "kinetic_energy_and_motion": "O 93%; stretches Sm–O"}, {"frequency_cm-1": 491, "symmetry": "Ag", "allowed_in": "Raman", "gruneisen_parameter": 1.0, "slope_cm-1_per_GPa": 5.3, "kinetic_energy_and_motion": "O 95%; stretches Sm–O"}, {"frequency_cm-1": 532, "symmetry": "Bu", "allowed_in": "neither Raman nor infrared", "gruneisen_parameter": 0.73, "slope_cm-1_per_GPa": 4.1, "kinetic_energy_and_motion": "O 84%; stretches Sm–O"}], "bulk_modulus_GPa": 93, "percent_change_of_axes_for_1_percent_of_volume": {"a": 0.38, "c": 0.24}}, "structure": {"cell": {"a": 13.617, "c": 3.822}, "sites": [["Sm", "6h", 0.0553, 0.2888, 0.25], ["Sm", "6h", 0.1183, 0.6035, 0.25], ["O", "6h", 0.4269, 0.0147, 0.25], ["Se", "6h", 0.4865, 0.2812, 0.25], ["F", "6h", 0.0669, 0.7522, 0.25], ["F", "6h", 0.2088, 0.1072, 0.25]], "relaxed_in": "r²SCAN", "starting_structure": "a calculated one from the Materials Project"}, "ground_state": {"method": "r²SCAN", "program": "our DFT code", "energy_above_hull_meV_per_atom": 0, "magnetic_order_without_4f_moments": "none"}, "notes_on_the_results": {"notes": ["A separate calculation of its harmonic spectrum, by frozen waves, found no imaginary mode at its own wavevectors."]}, "run_times": {"this_property": ["Our DFT code, r²SCAN relaxation in a fixed cell, 5 runs (36 atoms, 90 k-points): from 36 s (3 steps) to 67 s (5 steps) on 16 vCPUs (AMD EPYC), summing to 4.3 min.", "Our DFT code, r²SCAN DFPT Γ-point phonons with their ground state, 3 runs (36 atoms, 24 k-points): 28 to 43 min each on 16 vCPUs (Intel Xeon), summing to 1.8 h.", "Together these used 31 vCPU-hours."]}}